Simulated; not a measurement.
{"formula": "Y4Au2In5", "space_group": "P2/m", "property": "relaxed structure and formation energy", "method": {"name": "r²SCAN", "program": "our DFT code", "known_error": "On alloys and other crystals with few anions or none in our tests, it missed measured formation enthalpies by 0.05 eV per atom and volumes by 1.5% on average. Its competing phases and elements may have used any of our builds. Put on one zero, their energies agreed within 0.13 meV per atom in nine of ten, but about one magnetic run in fifty ended in another state."}, "notes": ["A learned potential took the relaxation's first steps, and DFT finished it. No distortion of lower symmetry was looked for, except any that an order of spins or orbitals brings, so the crystal may be unstable against one.", "The values with spin–orbit coupling rest on a further run, with no atom moved. All the others leave it out. In our tests on six compounds, our DFT code and VASP differed by 0.01 eV per atom on average in the coupling's effect on the formation energy.", "The hull is built from a list of measured and predicted phases of these elements, in the same method. Most of those were relaxed by a learned potential and then loosely by DFT, which in a few left the potential's cell as it was.", "In our tests the cohesive energies of 22 transition metals missed by 0.4 eV per atom on average, and a compound carries its elements' errors in proportion.", "The states at the Fermi level are averaged over about 0.1 eV.", "A label such as Y1 counts that element's sites, in the structure's order.", "The formation energy is relative to hcp Y (ferromagnetic in r²SCAN, unlike the real metal; the moments lower that metal by about 40 meV per Y atom), fcc Au and tetragonal In.", "Our list of phases has no other structure of this formula, so none was compared."], "values": {"formation_energy_eV_per_atom": -0.697, "energy_above_hull_meV_per_atom": 60, "cohesive_energy_eV_per_atom": 3.91, "band_gap_eV": 0.0, "states_at_fermi_level_per_eV_per_atom": 0.56, "unenhanced_sommerfeld_coefficient_mJ_per_K2_per_mol_of_atoms": 1.31, "density_g_per_cm3": 8.02, "volume_Å3_per_atom": 24.92, "magnetic_order": "none", "formation_energy_with_spin_orbit_eV_per_atom": -0.714, "band_gap_with_spin_orbit_eV": 0.0, "states_at_fermi_level_with_spin_orbit_per_eV_per_atom": 0.55, "dimensions_of_bonding": 3, "is_polar": false, "nearest_neighbours_Å": {"Au–Au": 2.84, "Au–In": 2.92, "Y–Au": 2.97, "In–In": 3.02}, "neighbours": {"Y1": "4 Au (2 at 3.03 and 2 at 3.05 Å), 6 In (2 at 3.30, 2 at 3.36 and 2 at 3.37 Å) and 2 Y at 3.64 Å", "Y2": "2 Au at 2.97 Å, 8 In at 3.24 to 3.41 Å and 2 Y at 3.64 Å", "Au": "1 Au at 2.84 Å, 2 In at 2.92 and 2.95 Å and 6 Y (2 at 2.97, 2 at 3.03 and 2 at 3.05 Å)", "In1": "6 In (2 at 3.02, 2 at 3.07 and 2 at 3.64 Å) and 4 Y at 3.24 Å", "In2": "1 Au at 2.95 Å, 4 In (1 at 3.07, 1 at 3.15 and 2 at 3.64 Å) and 6 Y (2 at 3.30, 2 at 3.36 and 2 at 3.41 Å)", "In3": "1 Au at 2.92 Å, 4 In (1 at 3.02, 1 at 3.15 and 2 at 3.64 Å) and 6 Y (2 at 3.28, 2 at 3.32 and 2 at 3.37 Å)"}, "lowest_mixture_of_other_formulas": [{"formula": "YAuIn", "space_group": "P-62m", "share_of_atoms": 0.485, "formation_energy_eV_per_atom": -0.868, "structure_is_from": "the Materials Project"}, {"formula": "Y3In5", "space_group": "Pnma", "share_of_atoms": 0.404, "formation_energy_eV_per_atom": -0.621, "structure_is_from": "the Materials Project"}, {"formula": "Y5Au2In4", "space_group": "Pbam", "share_of_atoms": 0.111, "formation_energy_eV_per_atom": -0.771, "structure_is_by_analogy": true}], "energy_above_that_mixture_meV_per_atom": 60}, "structure": {"cell": {"a": 7.706, "b": 3.637, "c": 9.814, "beta": 94.78}, "sites": [["Y", "2m", 0.261, 0, 0.5607], ["Y", "2m", 0.3195, 0, 0.1317], ["Au", "2n", 0.4284, 0.5, 0.362], ["In", "1b", 0, 0.5, 0], ["In", "2n", 0.0447, 0.5, 0.3138], ["In", "2n", 0.3253, 0.5, 0.8492]], "relaxed_in": "r²SCAN", "before_relaxation": {"source": "a calculated one from the Alexandria database", "space_group": "P2/m", "cell": {"a": 7.78, "b": 3.649, "c": 9.857, "beta": 94.77}, "sites": [["Y", "2m", 0.2627, 0, 0.5626], ["Y", "2m", 0.3153, 0, 0.1322], ["Au", "2n", 0.4273, 0.5, 0.3618], ["In", "1b", 0, 0.5, 0], ["In", "2n", 0.0427, 0.5, 0.3164], ["In", "2n", 0.3287, 0.5, 0.8515]]}}, "notes_on_the_results": {"notes": ["No lower state came from starting with parallel or opposed spins."]}, "run_times": {"relaxation_and_ground_state": ["The learned potential PET-MAD, first guess at the structure, which DFT may not use (11 atoms): 16 s on 4 vCPUs (AMD EPYC).", "Our DFT code, r²SCAN single point, 4 runs (11 atoms): from 11 s (120 k-points, light settings) to 41 s (48 k-points, spin-polarised) on 4 vCPUs (AMD EPYC), summing to 78 s.", "Our DFT code, r²SCAN single point, 9 runs: from 7 s (11 atoms, 120 k-points, spin-polarised, light settings) to 16 s (22 atoms, 60 k-points, spin-polarised, light settings) on 16 vCPUs, summing to 1.7 min.", "Our DFT code, r²SCAN relaxation, 2 runs (11 atoms): 17 s (144 k-points, 6 steps) and 26 s (320 k-points, 5 steps) on 16 vCPUs.", "Our DFT code, r²SCAN single point with band energies (11 atoms, 160 k-points, bands at 253 k-points): 12 s on 16 vCPUs (AMD EPYC).", "Our DFT code, r²SCAN single point with density of states (11 atoms, 72 k-points, 576-point k-mesh for the density of states): 13 s on 16 vCPUs (AMD EPYC).", "Our DFT code, r²SCAN+SOC single point with density of states (11 atoms, 72 k-points, 576-point k-mesh for the density of states): 48 s on 16 vCPUs (AMD EPYC).", "Together these used 64 vCPU-minutes."]}}